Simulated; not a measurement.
{"film": "amorphous In–Ga oxide (In:Ga = 1:5)", "defect": "one added H", "series": "Added H atoms in amorphous In–Ga oxide (In:Ga = 1:5), from site to site", "method": "Plane-wave PAW DFT in our DFT code, at the one k-point (¼, ¼, ¼) and at the film's own fixed lattice. r²SCAN found the structures, with the middle of a smooth cutoff at 330 eV in the searches and then at 540 eV. HSE06, DD-PBE0 and HISS are single points at those structures, at 510 eV. DD-PBE0 has 1/ε∞ = 0.298 of exact exchange, by the film's calculated ε∞, and HISS is a double range-separated hybrid. An even number of electrons was relaxed without spin, and then tested for a lower magnetic state in r²SCAN, but in the hybrids only at saddles with a narrow gap. \"HSE06, relaxed\" is no single point, but has each structure converged again in HSE06. At each charge DFT relaxed starting structures about the site, and for a full shell that stayed there a learned potential proposed more. The lowest form at the site was taken, which needn't be the lowest in the cell. Where hops were searched, it then settled, step by step, into any lower minimum that it reaches with its electrons kept, either over less than 0.2 eV or, if that minimum is no hop away, by a way no higher than its lowest hop. Values are for the settled form unless they say otherwise. H was searched throughout one sphere, of radius 3.5 Å about an O, so its forms lie at different places. At +1 it's a hydroxyl. At −1 it was searched as H⁻ on metal, and separately as a hydroxyl beside two electrons that metals trap within 4.2 Å of the H, and a level takes the lower of those in each method unless it says otherwise. That second search mostly began by drawing two metals together as the O between them made way. It had no learned potential, hops or settling, so how fast its form arises is unknown, and charge 0 wasn't started from it. A formation energy has the Fermi level at the conduction edge, counts O from ½O₂ and H from ½H₂ at rest, and has Kumagai and Oba's correction for a charge's images. A level (q/q′) is the Fermi level at which those charges tie. Levels are counted from the same method's conduction edge in the perfect cell, with its atoms at rest, so a negative one is in the gap and a positive one in the band. That edge is at Γ, from a 2×2×2 mesh. Electrons that spread over more than a quarter of the atoms are the band's, and give no value. Atoms' shares and charges, lengths and harmonic wavenumbers are r²SCAN's. A free energy adds the ideal gas and three modes for each atom that comes or goes, and no other change in the film's vibrations or edges. To see whether the glass itself had relaxed, each full shell's form was undone, with any missing O put back in the best of up to 25 holes. A form one hop away wasn't, and may include such a gain. It's the end of one of the lowest few hops, and others may end lower. In, Ga and Zn count as bonded to O within 2.65, 2.35 and 2.5 Å, and to H within 2.45, 2.2 and 2.25. A bond to O is broken or made if it passes that by 0.15 Å on both sides. Coordinates are in Å from the O, the vacant site, the H or the middle of two H.", "film's_making": "The film is modelled by 8 cubic, periodic and stoichiometric cells of 180 atoms, with no surface and no hydrogen of their own. A learned potential cooled each from a melt, at 10 K/ps from 1,900 to 700 K, at no pressure. r²SCAN relaxed the cells to zero pressure, though a cube keeps a shear stress of about 1 GPa, and aged them: it put a vacancy (neutral, and +2) or a proton at each O, or a hydride beside each metal atom, relaxed, undid that and relaxed again, and kept any form that was over 0.04 eV lower with no O–O or metal–metal bond. A wider search can still find lower ones. A sputtered or ALD film isn't made so, and its structure may differ.", "known_errors": "At 34 sites r²SCAN's search was repeated with twice the effort and another seed. Of their 60 forms, 49 kept their energy within 0.05 eV. Seven came out lower, by up to 0.4 eV (about 30% of r²SCAN's gap), and four higher, by up to 0.75. Forms in five compositions were relaxed again in cells eight times as large, in r²SCAN at the lower cutoff and with no new search. Some bare vacancies then gave their electrons to the band, and fell by 0.4 to 1.5 eV (30% of r²SCAN's gap or more), so the small cell can hold forms that a film wouldn't. They were all three neutral ones whose filled level lay within 0.3 eV of the conduction edge, three of 13 from there to 0.7, and seven of nine at +1 within 0.6, but none of 13 deeper forms. With electrons kept at the defect, 39 levels moved by 0.05 eV (root mean square; 4% of that gap), and 81 formation energies by 0.06, but 20 others, in which more than five atoms move over 0.5 Å, by 0.18 (15%). At the same structures, 16 r²SCAN levels differed in VASP by 0.04 eV, and 40 formation energies by 0.07 (root mean squares; 3 and 5% of the gap). From each method's conduction edge, 29 levels lay on average 0.57 eV higher in r²SCAN than in the RPA with G₀W₀'s edge, and 0.40 higher in HSE06 (19 and 14% of G₀W₀'s gap). DD-PBE0's and HISS's differed from the RPA's by 2 and 5% of it (root mean squares), though their gaps are 17% wider. Those tests were made before the hydroxyl was searched at −1. With about twice the starts its energy stayed within 0.05 eV at 17 of 24 sites, fell at six, by up to 0.3 eV (about 25% of r²SCAN's gap), and rose at one, by 0.4. A site then also starts from the whole cell's other minima, which lowered about one in eight, by a median of 0.3 eV and up to 1.2. Others may be missed by as much. In cells eight times as large, 20 forms with two electrons trapped beside one H were relaxed again too. Five of the nine whose filled level lay over r²SCAN's conduction edge or within 0.3 eV of it gave them to the band, but none of 11 deeper ones. With their electrons kept, their levels moved by 0.05 eV (root mean square; 3% of r²SCAN's gap). With the hydroxyl, 13 r²SCAN levels differed in VASP by 0.02 eV (2% of the gap), and 11 lay on average 0.57 eV over the RPA's, HSE06's 0.36 over, DD-PBE0's 0.04 under and HISS's 0.06 over (19, 12, 1 and 2% of G₀W₀'s gap). The correction for images puts its whole charge at the H, which by a model of two point charges lowers its level by about 0.02 eV.", "lab_check": "We found no measured thermodynamic level or formation energy of this defect in an amorphous film, so those and their trends with composition are unchecked. r²SCAN and HSE06 make H a shallow donor in crystalline ZnO, In₂O₃ and β-Ga₂O₃, as H or muonium is observed to be, while DD-PBE0 and HISS put its (+1/−1) level 0.3 eV under β-Ga₂O₃'s conduction edge. In dense amorphous InGaZnO₄ each method makes the lowest H⁺ stabler than the lowest H⁻ up to the conduction edge, in all eight cells, and in HSE06 no neutral atom was stable at any of 58 sites, as measured carriers and muons imply. A hydroxyl beside two trapped electrons, which was searched after that check, is stabler than the cell's lowest H⁺ at the edge in one of them in DD-PBE0 and HISS, and in none in r²SCAN or HSE06. With no bar set, H⁻'s filled level there (at the 50 or so sites where it stood out from the valence band) was on average 27% shallower in HSE06 than a measured state that grows with H but may be OH's, and 3 to 6% deeper in HISS and DD-PBE0. Five of hydrogen's harmonic wavenumbers in crystalline ZnO and In₂O₃ were 5.3% from measured ones in r²SCAN (root mean square, with the stretches' anharmonicity taken out), which just misses our bar of 5%. HSE06's gap of amorphous InGaZnO₄ is 21% under measured ones, and DD-PBE0's and HISS's are 8 to 9% over.", "cell": {"atoms": "In12 Ga60 O108", "side_Å": 12.94, "film's_density_g/cm³": 5.5}, "site": "cell 7, site 85, an O that was chosen at random, apart from its cell's others", "cell's_gap_eV": {"r²SCAN": 2.04, "HSE06": 3.14, "DD-PBE0": 4.32, "HISS": 4.13, "HSE06, relaxed": 3.17}, "calculated_static_permittivity_in_the_correction": 11.8, "charges": [{"charge": "+1", "starting_structures": "60, of which 7 went to another place or bonding", "hydrogen_is": "a hydroxyl", "hydrogen": [{"nearest_O_Å": 0.972, "next_O_Å": 2.16, "between_those_O_Å": 3.13, "nearest_O's_metals": "Ga at 1.90 Å (4 O), In at 2.27 Å (6 O), In at 2.35 Å (6 O)", "Bader_charge_e": 0.59}], "from_the_chosen_site_Å": 3.37, "film's_change": {"furthest_move": "Ga by 0.41 Å"}, "atoms_within_3.5_Å_xyz": "H 0.00 0.00 0.00; O 0.46 -0.16 0.84; O -1.11 0.60 -1.75; Ga 2.08 0.79 0.51; O -1.48 1.72 1.18; O 2.01 1.06 -1.28; In -2.57 0.40 -0.10; O 0.75 -1.78 -1.76; Ga -0.96 -1.18 -2.25; In -0.04 1.24 2.66; In 0.17 -1.97 2.18; O -2.16 -1.04 1.74; O -2.35 -1.60 -0.98; O 1.68 2.08 1.72; Ga 0.95 -3.13 -0.45; O -0.65 -3.20 0.65; O 1.86 -2.56 1.06", "H's_wavenumbers_cm⁻¹": [3606, 1042, 586], "formation_energy_eV": {"r²SCAN": 0.13, "HSE06": 0.34, "DD-PBE0": 0.83, "HISS": 0.71, "HSE06, relaxed": 0.38}, "of_which_the_images'_correction_in_r²SCAN_eV": 0.12, "a_lower_form_one_hop_away": {"hop": "the proton moves to another O", "barrier_in_r²SCAN_eV": 0.67, "formation_energy_eV": {"r²SCAN": -0.21, "HSE06": -0.03, "DD-PBE0": 0.45, "HISS": 0.3, "HSE06, relaxed": 0.01}}, "to_add_for_a_free_energy_eV": {"for its H, against 0.05 bar of H₂": {"100 °C": 0.44}}}, {"charge": "0", "searched_without": "any start from the hydroxyl beside trapped electrons, which with one electron may be a form too, and the lowest", "starting_structures": "2, of which 1 gave electrons to the conduction band", "hydrogen_is": "a hydroxyl", "hydrogen": [{"nearest_O_Å": 0.994, "next_O_Å": 2.52, "between_those_O_Å": 3.12, "nearest_O's_metals": "Ga at 1.86 Å (5 O), In at 2.14 Å (5 O)", "Bader_charge_e": 0.5}], "trapped_electrons": {"of_the_highest_filled_level": "Ga with 3 O has 28% (and gains 0.52 e)"}, "from_the_chosen_site_Å": 0.51, "film's_change": {"furthest_move": "O by 0.70 Å", "move_over_0.5_Å": "1 O", "bonds_broken": "1 Ga–O"}, "trapped_electrons'_Kohn–Sham_level_eV": {"r²SCAN": -0.4, "HSE06": -0.94, "DD-PBE0": -1.98, "HISS": -1.55, "HSE06, relaxed": -0.99}, "formation_energy_eV": {"r²SCAN": 1.23, "HSE06": 1.31, "DD-PBE0": 1.31, "HISS": 1.34, "HSE06, relaxed": 1.31}}, {"charge": "−1", "searched_as": "H⁻ on metal", "starting_structures": "45, of which 6 went to another place or bonding, 5 gave electrons to the conduction band and 1 trapped their charge elsewhere in the film", "hydrogen_is": "H on metal", "hydrogen": [{"nearest_O_Å": 2.367, "its_metals": "Ga at 1.53 Å (3 O)", "Bader_charge_e": -0.37}], "from_the_chosen_site_Å": 1.7, "film's_change": {"furthest_move": "O by 0.83 Å", "move_over_0.5_Å": "2 O and 1 Ga", "bonds_broken": "2 Ga–O", "bonds_made": "1 Ga–O"}, "atoms_within_3.5_Å_xyz": "H 0.00 0.00 0.00; Ga 1.40 0.56 0.24; O -1.05 -2.10 0.29; O -0.64 0.11 2.32; O 1.25 2.11 -0.90; Ga -0.29 -2.35 -1.34; O 2.61 -0.65 -0.56; O -1.89 1.99 0.02; Ga -0.32 -1.84 2.08; Ga -0.54 2.50 -1.26; O 0.37 -1.13 -2.60; O 2.07 1.12 1.89; Ga -2.28 0.83 1.93; O 1.54 -2.07 1.87; O -1.01 1.53 -2.73; O -3.38 -0.05 0.69; Ga 2.28 -0.84 -2.46", "H's_wavenumbers_cm⁻¹": [2073, 743, 690], "highest_filled_Kohn–Sham_level_with_over_8%_on_H,_where_near_or_over_the_valence_edge_eV": {"r²SCAN": -1.86, "HSE06": -2.84, "DD-PBE0": -3.99, "HISS": -3.75, "HSE06, relaxed": -2.83}, "formation_energy_eV": {"r²SCAN": 0.93, "HSE06": 0.79, "DD-PBE0": 0.28, "HISS": 0.35, "HSE06, relaxed": 0.76}, "of_which_the_images'_correction_in_r²SCAN_eV": 0.13, "to_add_for_a_free_energy_eV": {"for its H, against 0.05 bar of H₂": {"100 °C": 0.33}}}, {"charge": "−1", "searched_as": "a hydroxyl beside two trapped electrons", "starting_structures": "91, of which 16 gave electrons to the conduction band, 14 went to another place or bonding and 3 trapped their charge elsewhere in the film", "hydrogen_is": "a hydroxyl", "hydrogen": [{"nearest_O_Å": 0.969, "next_O_Å": 2.04, "between_those_O_Å": 2.93, "nearest_O's_metals": "Ga at 1.87 Å (4 O), Ga at 2.29 Å (5 O)", "Bader_charge_e": 0.58}], "trapped_electrons": {"of_the_highest_filled_level": "Ga with 3 O has 26% (and gains 0.79 e), In with 5 O has 14% (and gains 0.35 e)", "closest_of_those_metals": "Ga–In at 2.66 Å, against 3.08 in the perfect film"}, "from_the_chosen_site_Å": 1.91, "film's_change": {"furthest_move": "O by 1.86 Å", "move_over_0.5_Å": "2 O and 1 Ga", "bonds_broken": "2 In–O and 4 Ga–O", "bonds_made": "1 Ga–O"}, "atoms_within_3.5_Å_xyz": "H 0.00 0.00 0.00; O 0.71 -0.63 0.20; O -0.91 1.82 0.15; Ga 2.29 0.35 0.43; O -2.24 -0.37 0.95; Ga -1.05 -0.03 2.39; Ga 0.32 2.39 -1.15; Ga -2.47 0.96 -0.38; Ga 0.56 -2.50 -1.10; O 2.07 1.84 -0.69; O -0.09 1.36 -2.58; O -0.34 -3.02 0.46; O 1.24 -1.40 -2.48; Ga -2.02 -2.26 0.81; O -2.34 -2.23 -1.01", "H's_wavenumbers_cm⁻¹": [3661, 955, 602], "trapped_electrons'_Kohn–Sham_level_eV": {"r²SCAN": -1.15, "HSE06": -1.85, "DD-PBE0": -2.9, "HISS": -2.48, "HSE06, relaxed": -1.88}, "formation_energy_eV": {"r²SCAN": 0.85, "HSE06": 0.6, "DD-PBE0": 0.11, "HISS": 0.26, "HSE06, relaxed": 0.57}, "of_which_the_images'_correction_in_r²SCAN_eV": 0.11, "to_add_for_a_free_energy_eV": {"for its H, against 0.05 bar of H₂": {"100 °C": 0.44}}, "relaxed_at_+1,_in_r²SCAN_at_the_lower_cutoff": {"over_the_form_given_at_+1_eV": 0.32, "film's_furthest_atom_from_its_first_place_Å": 0.91}}], "level_(+1/−1)_from_the_conduction_edge_eV": {"r²SCAN": 0.36, "HSE06": 0.13, "DD-PBE0": -0.36, "HISS": -0.23, "HSE06, relaxed": 0.09}, "that_level_with_each_form_at_−1_eV": {"searched as H⁻ on metal": {"r²SCAN": 0.4, "HSE06": 0.22, "DD-PBE0": -0.28, "HISS": -0.18, "HSE06, relaxed": 0.19}, "searched as a hydroxyl beside two trapped electrons": {"r²SCAN": 0.36, "HSE06": 0.13, "DD-PBE0": -0.36, "HISS": -0.23, "HSE06, relaxed": 0.09}}, "that_level_with_the_lower_forms_one_hop_away_eV": {"r²SCAN": 0.53, "HSE06": 0.31, "DD-PBE0": -0.17, "HISS": -0.02, "HSE06, relaxed": 0.28}, "stable_charge_at_the_conduction_edge,_before_any_hop": {"r²SCAN": "+1", "HSE06": "+1", "DD-PBE0": "−1", "HISS": "−1", "HSE06, relaxed": "+1"}, "those_methods_agree_on_it": false, "notes": ["At charge 0, in r²SCAN, the highest filled level lies over the conduction edge or within 0.6 eV of it, so in a larger cell the band may take its electrons."], "note_on_the_runs": "A run of rough relaxations has up to four, with the time of all and the steps of the longest.", "run_times": ["rough r²SCAN relaxations of a search, in our DFT code, 57 runs (180 to 181 atoms): 133 to 2,827 s each on 4 vCPUs (AMD EPYC, Intel Xeon).", "relaxations with a learned potential, and not DFT, 2 runs (181 atoms): 4 to 5 s each on one shared H100.", "r²SCAN relaxation and single point, in our DFT code, 4 runs (181 atoms): 175 to 415 s each on 8 vCPUs (AMD EPYC, Intel Xeon).", "single points in HSE06, DD-PBE0, HISS, with the search for lower states, in our DFT code, 4 runs (181 atoms): 41 to 142 s each on one H100.", "HSE06 relaxation and single point, in our DFT code, 4 runs (181 atoms): 25 to 62 s each on one H100.", "r²SCAN force constants by finite differences, in our DFT code, 3 runs (181 atoms): 181 to 429 s each on 8 vCPUs (AMD EPYC).", "the molecule H₂ in each method, in our DFT code (2 atoms): 52 s on one H200.", "rough r²SCAN relaxations of a search, in our DFT code (180 atoms): 9 s on one H200.", "r²SCAN relaxation and single point, in our DFT code (180 atoms): 15 s on one H200.", "single points in HSE06, DD-PBE0, HISS, with the search for lower states, in our DFT code (180 atoms): 36 s on one H200.", "HSE06 relaxation and single point, in our DFT code (180 atoms): 20 s on one H200.", "single points in r²SCAN, HSE06, DD-PBE0, HISS, with the search for lower states, in our DFT code (180 atoms): 120 s on one H200.", "single points in HSE06, with the search for lower states, in our DFT code (180 atoms): 35 s on one H200."]}